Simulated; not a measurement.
{"property": "core-level binding energies and their shifts (XPS)", "surface": "amorphous Al₂O₃ with 7.2 F per nm²", "species": "AlEt3 (triethylaluminium), adsorbed whole. 1 of its C is bonded to 1 Al of the surface; its Al is bonded to 1 F of the surface. Within the slab 1 Al–O and 1 Al–F bonds opened.", "structure_from": "r²SCAN+rVV10 in our DFT code relaxed it, after a search with a learned potential. It's the lowest structure found in which the adsorbate stays whole, and its reactions, which may lead lower, weren't searched for. In that functional it lies at -1.69 eV from the clean slab and the free adsorbate.", "series": ["Core levels after adsorption of compounds of Al on amorphous Al₂O₃ with 7.2 F per nm², changing the ligands"], "slab": "The slab was cut from a glass that the learned potential PET-MAD-S 1.6 quenched from the melt, and that r²SCAN+rVV10 relaxed to zero stress. Its lower part is held, and carries three split water molecules. That potential placed the water, and annealed the slab, and r²SCAN+rVV10 then chose among several forms. The top's F atoms took the places of the hydroxyls from four split water molecules. Here its cell has 37 Al, 53 O, 8 F, 21 H and 6 C in all, on 1.11 nm², which makes 0.90 of the added species per nm². This is one patch of 1.1 nm² of one glass, whose sites differ from each other and from other patches'. The clean face is metastable, as a rearranged form of a slab of 103 atoms lies about 1.2 eV lower in r²SCAN+rVV10.", "definition": "A binding energy is the energy that takes one electron out of that atom's core shell, with the other electrons relaxed and the nuclei held, as in the main line of an X-ray photoelectron spectrum (XPS). It counts from the clean face's vacuum level, with the substrate's own lines held where they are on the clean face, as spectra are aligned in practice. A measured spectrum counts from the sample's Fermi level, and so lies several eV lower, so it's the distances between the lines here, the substrate's included, that compare with one. A shift is this line less the other, so that a positive one is a higher binding energy. Its initial-state part is the change in the depth of the shell's Kohn–Sham level without a hole, and its final-state part is the rest, which is negative where the hole is better screened. Satellites, multiplets and vibrations are left out.", "method": "Plane-wave PAW DFT in VASP 6.6.1, in r²SCAN, HSE06 and PBEsol, all on that one structure, with a cutoff of 450 eV, real-space projectors, Gaussian smearing of 0.05 eV, the Γ point, and the Coulomb kernel cut off across the vacuum. The PAW files are Al_GW, O, F, H and C. Each energy is the difference of two self-consistent total energies, with and without the hole (ΔSCF). The hole is spherical and has no spin, and the rest of the core is frozen. The runs have no spin. The electron leaves the slab. Our own classical correction turns the thin slab, with a hole in every cell, into a thick solid with one hole. It treats the hole as a charge in a layered dielectric (after Komsa and Pasquarello, Phys. Rev. Lett. 110, 095505, 2013), whose permittivity is the slab's own answer to a field in r²SCAN. With a hole the bands' fillings are held, with few or no empty bands, so VASP's warnings of too few bands and of their order are expected. The energy is minimised until a step gains under 3 meV, or for at most 16 steps (twice, if those still gain over 30), in PBEsol from the ground state's orbitals, and then in each other functional from the last one's. That aims at the state which grows out of the ground state, though where the hole pulls an empty level down, electrons can drift into it. Charges are Bader's, from critic2, and count the hole's own. They're only a rough guide to a shift, since a hole makes its atom's basin swell, and the border between two atoms of one element moves easily. So a species' gain of Bader electrons overstates what the hole draws from the slab, most of all where its atom is bonded to the surface. A bond here is a distance within about 0.4 Å of the sum of two covalent radii.", "scale": "The calculation gives only differences, so each functional is made to match one measured line of each element, which no shift depends on: Al 2p3/2 at 72.7 eV from the Fermi level in aluminium (as given by Preobrajenski et al., 2021), with HSE06 made to match r²SCAN on AlCl3 gas instead; C 1s at 290.84 eV in CH4 gas (as given by Wang and Chong, 2025); F 1s at 694.31 eV in HF gas (as given by Beach, 1985); O 1s at 539.9 eV in H2O gas (as given by Ozaki et al., 2016). ", "known_errors": "Our lab check was on OH, water and small molecules on oxides, half of them on TiO₂. r²SCAN missed 14 measured shifts between two lines of one element in one sample by 0.30 eV on average, or 11% of their mean size (HSE06 by 0.31 eV and PBEsol by 0.29 eV), and by 1.1 at most, and had the right sign in 14 of the 14 of 0.2 eV or more. It missed 4 distances between lines of unlike elements by 0.34 eV on average, or 0.16% (HSE06 by 0.26 eV and PBEsol by 0.53 eV), and by 0.5 at most. That met our own marks. It had no case like this one, with such a species on this sort of substrate, so these values' errors may be larger. The scale of Al is set in a metallic crystal, and carries over to other materials less well. On such scales r²SCAN's binding energies of gases were off from measurements by -0.1 to +0.1 eV for Sn, -1.2 to -0.3 eV for Ti, -1.1 to -0.3 eV for Cr, +0.3 to +0.4 eV for Fe and +0.2 to +0.9 eV for Co (at most 0.3%), and no other element was tested. A distance between such a line and another element's has that error too, and shifts between like compounds should be surer. On the molecules by which we chose the PAW files, r²SCAN's shifts differed on average from those of all-electron PySCF, whose whole core relaxes, by 0.15 eV for Al (6%; 6 molecules; 0.09 eV in the final-state part alone), 0.05 eV for C (1%; 10 molecules; 0.03 eV in the final-state part alone), 0.03 eV for F (3%; 8 molecules; 0.01 eV in the final-state part alone) and 0.03 eV for O (2%; 8 molecules; 0.05 eV in the final-state part alone). In tests on a few insulators and semiconductors, a line moved by 0.03 eV on average and 0.16 at most with the holes twice as far apart, at the same coverage (21 holes, in PBEsol); by 0.03 eV on average and 0.10 at most with a thicker slab (9 holes, in PBEsol); by 0.01 eV on average and 0.08 at most with a finer k-mesh (15 holes, in PBEsol); by 0.03 eV on average and 0.13 at most with a cutoff of 600 eV and exact projectors (9 holes, in r²SCAN). Between our thin slabs of one compound, the distance of the substrate's own lines from each other varies by up to about 0.4 eV (0.7 in SrTiO₃). No shift of a surface species from a free molecule was checked against measurements, and such a one also has the error of the face's vacuum level. The lines are for this coverage, and include the field of the species in the other cells. In three PBEsol tests outside metals, a quarter of the coverage moved a line by 0.14 to 0.37 eV, or 14 to 27% of the species' change to the vacuum level. A line also depends on its structure: bonds 0.02 Å shorter moved one molecule's Hf 4f by 0.22 eV.", "doubts_on_the_structure": ["It counts as whole, but has 1 Al–C bond stretched by over 18%, and so has gone part of the way to a reaction."], "substrate": {"about": "Its own lines are of a hole on one atom near the clean slab's middle, which is only 5 Å under its outermost atoms, moved by their initial-state shifts to the mean of that element's atoms there.", "binding_energy_eV": {"Al 2p3/2": {"r²SCAN": 81.18, "HSE06": 81.2, "PBEsol": 80.92}, "O 1s": {"r²SCAN": 537.72, "HSE06": 537.72, "PBEsol": 537.74}}, "standard_deviation_of_those_atoms'_levels_in_r²SCAN_eV": {"Al": 0.41, "O": 0.36}, "electronic_permittivity_in_the_slab's_middle_in_r²SCAN": 2.7, "change_of_the_vacuum_level_from_the_clean_face's_in_r²SCAN_eV": -0.83}, "lines": [{"line": "Al 2p3/2", "atom": "Al1", "which_is": "Al in AlEt3, bonded to 2 C, and to F of the surface", "atoms_like_it_with_itself": 1, "bond_lengths_ang": {"C": [1.94, 1.95], "surface F": [1.82]}, "height_over_the_clean_face's_outermost_heavy_atom_ang": 1.6, "binding_energy_eV": {"r²SCAN": 80.36, "HSE06": 80.41, "PBEsol": 80.21}, "shifts": [{"from": "the substrate's own line", "eV": {"r²SCAN": -0.82, "HSE06": -0.79, "PBEsol": -0.71}, "initial-state_part_in_r²SCAN_eV": -0.8, "final-state_part_in_r²SCAN_eV": -0.02}, {"from": "free AlEt3's Al bonded to 3 C", "eV": {"r²SCAN": 1.46, "HSE06": 1.53, "PBEsol": 1.34}, "initial-state_part_in_r²SCAN_eV": 2.2, "final-state_part_in_r²SCAN_eV": -0.74}], "in_r²SCAN": {"bader_charge_without_and_with_the_hole_e": [2.29, 2.29], "species'_gain_of_bader_electrons_with_the_hole": 0.13, "correction_for_the_hole's_images_already_included_eV": 3.23}}, {"line": "C 1s", "atom": "C2", "which_is": "C in AlEt3, bonded to 2 H and C, and to Al of the surface", "atoms_like_it_with_itself": 1, "bond_lengths_ang": {"H": [1.11, 1.11], "C": [1.53], "surface Al": [2.0]}, "height_over_the_clean_face's_outermost_heavy_atom_ang": 0.5, "binding_energy_eV": {"r²SCAN": 290.37, "HSE06": 290.46, "PBEsol": 290.43}, "shifts": [{"from": "free AlEt3's C bonded to 2 H, C and Al", "eV": {"r²SCAN": 1.01, "HSE06": 1.06, "PBEsol": 0.95}, "initial-state_part_in_r²SCAN_eV": 1.95, "final-state_part_in_r²SCAN_eV": -0.94}], "in_r²SCAN": {"bader_charge_without_and_with_the_hole_e": [-0.6, -1.36], "species'_gain_of_bader_electrons_with_the_hole": 0.14, "correction_for_the_hole's_images_already_included_eV": 3.14}}, {"line": "C 1s", "atom": "C3", "which_is": "C in AlEt3, bonded to 2 H, C and Al", "atoms_like_it_with_itself": 2, "bond_lengths_ang": {"H": [1.1, 1.1], "C": [1.54], "Al": [1.95]}, "height_over_the_clean_face's_outermost_heavy_atom_ang": 1.2, "binding_energy_eV": {"r²SCAN": 289.61, "HSE06": 289.7, "PBEsol": 289.72}, "shifts": [{"from": "free AlEt3's C bonded to 2 H, C and Al", "eV": {"r²SCAN": 0.25, "HSE06": 0.31, "PBEsol": 0.24}, "initial-state_part_in_r²SCAN_eV": 1.0, "final-state_part_in_r²SCAN_eV": -0.75}], "in_r²SCAN": {"bader_charge_without_and_with_the_hole_e": [-0.68, -1.33], "species'_gain_of_bader_electrons_with_the_hole": 0.07, "range_of_the_like_atoms'_initial-state_shifts_from_this_one_eV": [0.0, 0.15], "correction_for_the_hole's_images_already_included_eV": 3.19}}, {"line": "C 1s", "atom": "C4", "which_is": "C in AlEt3, bonded to 3 H and C", "atoms_like_it_with_itself": 2, "bond_lengths_ang": {"H": [1.09, 1.09, 1.09], "C": [1.54]}, "height_over_the_clean_face's_outermost_heavy_atom_ang": 1.5, "binding_energy_eV": {"r²SCAN": 290.35, "HSE06": 290.4, "PBEsol": 290.35}, "shifts": [{"from": "free AlEt3's C bonded to 3 H and C", "eV": {"r²SCAN": 0.0, "HSE06": 0.05, "PBEsol": -0.02}, "initial-state_part_in_r²SCAN_eV": 0.72, "final-state_part_in_r²SCAN_eV": -0.72}], "in_r²SCAN": {"bader_charge_without_and_with_the_hole_e": [0.04, -1.1], "species'_gain_of_bader_electrons_with_the_hole": 0.05, "range_of_the_like_atoms'_initial-state_shifts_from_this_one_eV": [0.0, 0.32], "correction_for_the_hole's_images_already_included_eV": 3.21}}, {"line": "C 1s", "atom": "C5", "which_is": "C in AlEt3, bonded to 3 H and C", "atoms_like_it_with_itself": 1, "bond_lengths_ang": {"H": [1.09, 1.09, 1.09], "C": [1.53]}, "height_over_the_clean_face's_outermost_heavy_atom_ang": 1.5, "binding_energy_eV": {"r²SCAN": 290.96, "HSE06": 291.01, "PBEsol": 290.93}, "shifts": [{"from": "free AlEt3's C bonded to 3 H and C", "eV": {"r²SCAN": 0.62, "HSE06": 0.65, "PBEsol": 0.56}, "initial-state_part_in_r²SCAN_eV": 1.33, "final-state_part_in_r²SCAN_eV": -0.71}], "in_r²SCAN": {"bader_charge_without_and_with_the_hole_e": [0.0, -1.1], "species'_gain_of_bader_electrons_with_the_hole": 0.08, "correction_for_the_hole's_images_already_included_eV": 3.21}}, {"line": "Al 2p3/2", "atom": "Al6", "which_is": "surface Al bonded to F and 3 O, and to C of the species", "atoms_like_it_with_itself": 1, "bond_lengths_ang": {"F": [1.84], "O": [1.87, 1.92, 1.97], "species C": [2.0]}, "height_over_the_clean_face's_outermost_heavy_atom_ang": -1.4, "binding_energy_eV": {"r²SCAN": 80.87, "HSE06": 80.86, "PBEsol": 80.59}, "shifts": [{"from": "the substrate's own line", "eV": {"r²SCAN": -0.31, "HSE06": -0.34, "PBEsol": -0.34}, "initial-state_part_in_r²SCAN_eV": -0.21, "final-state_part_in_r²SCAN_eV": -0.1}], "in_r²SCAN": {"bader_charge_without_and_with_the_hole_e": [2.48, 2.78], "correction_for_the_hole's_images_already_included_eV": 2.94}}, {"line": "F 1s", "atom": "F7", "which_is": "surface F bonded to Al, and to Al of the species", "atoms_like_it_with_itself": 1, "bond_lengths_ang": {"Al": [1.77], "species Al": [1.82]}, "height_over_the_clean_face's_outermost_heavy_atom_ang": 0.4, "binding_energy_eV": {"r²SCAN": 693.71, "HSE06": 693.63, "PBEsol": 693.54}, "in_r²SCAN": {"bader_charge_without_and_with_the_hole_e": [-0.89, -0.07], "correction_for_the_hole's_images_already_included_eV": 3.1}}, {"line": "O 1s", "atom": "O8", "which_is": "surface O bonded to 3 Al", "atoms_like_it_with_itself": 1, "bond_lengths_ang": {"Al": [1.78, 1.85, 1.86]}, "height_over_the_clean_face's_outermost_heavy_atom_ang": -3.7, "binding_energy_eV": {"r²SCAN": 537.45, "HSE06": 537.45, "PBEsol": 537.47}, "shifts": [{"from": "the substrate's own line", "eV": {"r²SCAN": -0.27, "HSE06": -0.27, "PBEsol": -0.27}, "initial-state_part_in_r²SCAN_eV": -0.37, "final-state_part_in_r²SCAN_eV": 0.1}], "in_r²SCAN": {"bader_charge_without_and_with_the_hole_e": [-1.66, -0.95], "correction_for_the_hole's_images_already_included_eV": 2.73}}, {"line": "Al 2p3/2", "atom": "Al9", "which_is": "surface Al bonded to F and 3 O", "atoms_like_it_with_itself": 1, "bond_lengths_ang": {"F": [1.66], "O": [1.77, 1.82, 1.85]}, "height_over_the_clean_face's_outermost_heavy_atom_ang": -1.6, "binding_energy_eV": {"r²SCAN": 81.11, "HSE06": 81.14, "PBEsol": 80.85}, "shifts": [{"from": "the substrate's own line", "eV": {"r²SCAN": -0.08, "HSE06": -0.06, "PBEsol": -0.07}, "initial-state_part_in_r²SCAN_eV": -0.43, "final-state_part_in_r²SCAN_eV": 0.35}], "in_r²SCAN": {"bader_charge_without_and_with_the_hole_e": [2.49, 2.95], "correction_for_the_hole's_images_already_included_eV": 2.87}}], "agreement_of_the_functionals": {"shifts_whose_sign_they_agree_on": 7, "shifts_whose_sign_they_disagree_on": 0, "other_shifts_within_0.1_eV_of_zero_in_one_or_more": 2, "their_mean_span": "0.08 eV, or 15% of the shifts' mean size"}, "clean_face's_top_atoms'_binding_energies_in_r²SCAN_eV": ["F bonded to 2 Al, 0.0 Å deep: 692.31", "F bonded to 2 Al, 1.3 Å deep: 693.33", "Al bonded to 2 F and 2 O, 1.0 Å deep: 81.18", "Al bonded to 2 F and 2 O, 2.4 Å deep: 81.94", "O bonded to 3 Al, 2.1 Å deep: 537.58", "O bonded to 3 Al, 2.3 Å deep: 538.76", "F bonded to Al, 0.5 Å deep: 690.53", "F bonded to Al, 1.5 Å deep: 691.86", "Al bonded to 2 F and 3 O, 1.5 Å deep: 81.08", "Al bonded to F and 4 O, 2.0 Å deep: 82.10", "Al bonded to 4 O and 2 F, 2.7 Å deep: 81.97", "Al bonded to 4 O, 2.9 Å deep: 80.53", "Al bonded to 4 O, 2.7 Å deep: 81.53"], "structure": {"about": "In Å, with z along the outward normal. The atoms with lines are numbered, and the rest of the species and the slab's nearest atoms follow.", "cell_ang": [[10.363, 0.0, 0.0], [-0.074, 10.699, 0.0], [0.0, 0.0, 26.0]], "atoms": ["Al1 0.00 0.00 0.00", "C2 0.03 2.20 -1.02", "C3 -1.76 -0.75 -0.39", "C4 -1.93 -2.24 -0.10", "C5 -0.29 3.35 -0.07", "Al6 0.33 2.45 -2.98", "F7 1.18 -0.70 -1.19", "O8 1.41 2.81 -5.24", "Al9 0.61 7.83 -3.21", "H 0.48 4.12 -0.15", "H -1.23 3.82 -0.35", "H -0.36 3.05 0.98", "H 0.99 1.73 -0.74", "H -0.81 1.48 -1.08", "H -1.80 -2.46 0.97", "H -2.92 -2.60 -0.38", "H -1.20 -2.85 -0.63", "H -1.97 -0.56 -1.45", "H -2.51 -0.17 0.15", "C 2.33 0.97 1.52", "C 0.99 0.23 1.66", "H 2.97 0.50 0.77", "H 2.19 2.01 1.21", "H 2.89 0.99 2.46", "H 0.36 0.73 2.41", "H 1.16 -0.77 2.06", "F 0.85 7.18 -1.70", "Al 2.25 -0.47 -2.59", "O -0.44 9.20 -3.56", "Al 1.65 2.77 -7.00", "O -0.63 6.79 -4.05", "F 1.77 3.58 -2.82", "O 2.20 8.70 -3.57", "Al 2.70 3.79 -4.34", "Al 2.27 1.17 -4.98", "O -1.10 1.45 -3.63", "O 1.47 0.94 -3.31", "O -0.76 3.88 -3.80", "O 2.83 1.42 -6.81", "O 3.67 2.27 -4.21", "O 3.46 4.30 -6.02", "O 1.61 5.41 -4.70", "Al -1.57 8.24 -4.75", "F 3.75 -0.23 -1.94", "O 0.04 2.34 -7.56", "Al -2.08 2.77 -4.29", "O 0.81 0.08 -5.57", "F -3.03 8.56 -3.60", "Al -0.17 5.24 -4.74", "Al -0.57 0.02 -4.45"]}, "run_times": ["the ground state of a slab in VASP, in PBEsol and then r²SCAN and then HSE06, with its answer to a field (125 atoms): 1,017 s on 16 vCPUs (AMD EPYC).", "a core hole of a slab in VASP, in PBEsol and then r²SCAN and then HSE06, 9 runs (125 atoms): 328 to 732 s each on 16 vCPUs (AMD EPYC, Intel Xeon)."]}